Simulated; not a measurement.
{"formula": "Zr2NiAl3", "space_group": "R-3m", "property": "plasma frequency and Fermi velocity", "method": {"name": "r²SCAN", "program": "The DFT code and BoltzTraP2 26.3.1", "known_error": "In our tests on 28 metals, its plasma frequencies missed the measured ones by 13% in the median and were mostly too high, most of all in the magnets Fe and FeSn, at 1.7 and 2.6 times the measured."}, "notes": ["BoltzTraP2 interpolated the bands from 290 irreducible k-points. The sums over the Fermi surface are at 300 K, without spin–orbit coupling. The plasma frequency is Drude's, unscreened. All electrons are taken to have one mean free path λ, which isn't calculated. Correlations that make electrons heavier are left out.", "These are the figures of the magnetic order that is given, and can change much with that order."], "caution": "The crystal's structure or ground state is in some doubt; see the notes after the results.", "structure": {"cell": {"a": 5.257, "c": 12.473}, "sites": [["Zr", "6c", 0, 0, 0.3734], ["Ni", "3a", 0, 0, 0], ["Al", "9d", 0.5, 0, 0.5]], "relaxed_in": "r²SCAN", "starting_structure": "a calculated one from the Materials Project"}, "values": {"plasma_frequency_eV": 1.98, "rms_fermi_velocity_1e5_m_per_s": 3.21, "resistivity_times_mean_free_path_1e-16_ohm_m2": 42.9, "lowest_plasma_frequency_eV": 1.71, "highest_plasma_frequency_eV": 2.1, "resistivity_times_mean_free_path_along_best_axis_1e-16_ohm_m2": 38.7, "resistivity_times_mean_free_path_along_worst_axis_1e-16_ohm_m2": 54.8}, "ground_state": {"method": "r²SCAN", "program": "dft", "energy_above_hull_meV_per_atom": 8, "magnetic_order": "antiferromagnetic"}, "notes_on_the_results": {"notes": ["The plasma frequency is 2.10 eV in the ab plane and 1.71 along c, with a root mean square of 1.98. On their own k-mesh, these sums have 0.24 states per eV and atom at the Fermi level.", "The resistivity times λ is 38.7 × 10⁻¹⁶ Ω m² in the ab plane and 54.8 along c, with a harmonic mean of 42.9.", "The remaining notes are on the crystal's structure and ground state.", "DFT often gives a metal weak moments that the real one lacks, so this one's may not be real."]}, "run_times": {"this_property": ["r²SCAN single point with band energies, 5 runs (12 atoms, 500 k-points, spin-polarised): from 11 s (bands at 48 k-points) to 25 s (bands at 320 k-points) on 16 vCPUs (AMD EPYC), summing to 93 s.", "BoltzTraP2, band interpolation and Boltzmann transport, 3 runs (12 atoms, 14 bands): from 4 s (48 irreducible k-points) to 4 s (290 irreducible k-points) on 4 vCPUs (AMD EPYC), summing to 12 s.", "Together these used 26 vCPU-minutes."]}}